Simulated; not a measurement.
{"formula": "RbVBr3", "space_group": "P6_3cm", "property": "orbital make-up of the electronic states", "method": {"name": "r²SCAN+U+rVV10 (U = 1 eV on V), with Löwdin's projections of the states", "program": "our DFT code", "known_error": "In our tests on eleven compounds of Cr to Ni, VASP's U, which acts on other orbitals than our DFT code's, gave the d states 1 to 9 points more of the valence edge, in one made the lowest empty state another band's, and moved the d states' centre up by up to 0.4 eV and the anion's p down by up to 0.6 in the five where those were compared, while another choice of orbitals often changes a share by 10 to 60% of itself."}, "notes": ["Our DFT code projects the states on free atoms' orbitals, made orthogonal by Löwdin's method, and our own script averages over energy, so counts and shares are approximate.", "A shell's centre is the mean energy of the middle 80% of its filled states, over all its element's atoms, and its marks are the means around their 10% and 90% points. Its count includes its share of the bonds, so a formally empty shell has one too.", "Energies are from the valence-band top, and states are counted down to −17 eV. A shell may have gaps between its marks, so its centre is a mean and needn't be a level. Weight in a distant band can pull a mark far out, and the centre too.", "The U lowers the filled states of the shell that it acts on and raises the empty ones, so these figures depend on its size.", "The shares of the highest filled and the lowest empty state are means over any states that are degenerate with them. Those within 0.3 eV can differ, since a flatter band nearby can outweigh that state.", "The rest of the states lies in shells that aren't named, such as most elements' outer s, or in no orbital, as between the atoms. Most metals' empty p shells aren't projected on, so their neighbours' counts and shares take in part of that weight.", "These states are calculated without spin–orbit coupling, which would split Br 4p and Rb 4p.", "The remaining notes are on the crystal's structure and ground state.", "In our tests on five chlorides and bromides, the gap in r²SCAN with a U was up to 1.5 eV too narrow.", "r²SCAN+U+rVV10 can choose the wrong magnetic order, or give one to a crystal that really has none."], "values": {"filled_shells": {"Rb 4p": {"electrons_per_atom": 6.0, "centre_eV": -10.8, "lower_mark_eV": -10.8, "upper_mark_eV": -10.8}, "V 3d": {"electrons_per_atom": 3.7, "centre_eV": -0.91, "lower_mark_eV": -3.7, "upper_mark_eV": -0.1}, "Br 4p": {"electrons_per_atom": 5.6, "centre_eV": -2.96, "lower_mark_eV": -4.3, "upper_mark_eV": -1.8}}, "shares_within_0.3_eV_of_the_valence_band_top_percent": {"V 3d": 84, "Br 4p": 15, "the rest": 1}, "shares_within_0.3_eV_of_the_conduction_band_bottom_percent": {"V 3d": 79, "Br 4p": 13, "the rest": 7}, "shares_of_the_highest_filled_state_percent": {"V 3d": 79, "Br 4p": 21}, "shares_of_the_lowest_empty_state_percent": {"V 3d": 78, "Br 4p": 12, "the rest": 10}}, "structure": {"cell": {"a": 12.774, "c": 6.287}, "sites": [["Rb", "6c", 0.3342, 0, 0], ["V", "2a", 0, 0, 0.2056], ["V", "4b", "1/3", "2/3", 0.2742], ["Br", "6c", 0.1656, 0, 0.455], ["Br", "12d", 0.1679, 0.5008, 0.5245]], "relaxed_in": "r²SCAN+U+rVV10 (U = 1 eV on V)", "starting_structure": "a measured one from the Crystallography Open Database"}, "ground_state": {"method": "r²SCAN+U+rVV10", "program": "our DFT code", "energy_above_hull_meV_per_atom": 0, "magnetic_order": "antiferromagnetic"}, "notes_on_the_results": {"notes": ["The highest energy at which Rb 4p holds most of the states is −10.75 eV, and the next band begins 5.50 eV above that."]}, "run_times": {"this_property": ["Our DFT code, r²SCAN+U+rVV10 single point with density of states (30 atoms, 36 k-points, 225-point k-mesh for the density of states, spin-polarised): 5.5 min on 16 vCPUs (AMD EPYC)."]}}